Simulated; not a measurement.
{"formula": "NiPt3Al2", "space_group": "Cmmm", "property": "electric field gradients and quadrupole couplings", "method": {"name": "r²SCAN", "program": "our DFT code", "known_error": "These runs use's own PAW data, which differ from the ground state's."}, "notes": ["The gradients are for atoms at rest. Vzz is the tensor's principal value of largest size. A coupling is the size of eQVzz/h, for the isotope's tabulated quadrupole moment Q (Stone, IAEA, INDC(NDS)-0833, 2021). A site's number counts its element's sites in the structure's order.", "Spin–orbit coupling is left out, which can move the gradients at and beside Pt. In our tests it moved some heavy elements' by next to nothing, and Bi's in Bi₂Se₃ by over half."], "caution": "Some of these results are doubtful; see the notes after them.", "values": {"sites": {"Ni": {"Vzz_1e21_V_per_m2": 1.51, "asymmetry": 0.57, "isotope": "61Ni", "quadrupole_coupling_size_MHz": 5.9, "highest_NQR_line_MHz": 3.1}, "Pt1": {"Vzz_1e21_V_per_m2": -15.3, "asymmetry": 0.15, "Vzz_axis": "along a"}, "Pt2": {"Vzz_1e21_V_per_m2": 15.7, "asymmetry": 0.61, "Vzz_axis": "along c"}, "Al": {"Vzz_1e21_V_per_m2": -0.56, "asymmetry": 0.05, "isotope": "27Al", "quadrupole_coupling_size_MHz": 1.99, "highest_NQR_line_MHz": 0.598}}}, "structure": {"cell": {"a": 3.903, "b": 11.834, "c": 3.57}, "sites": [["Ni", "2a", 0, 0, 0], ["Pt", "2c", 0.5, 0, 0.5], ["Pt", "4j", 0, 0.1674, 0.5], ["Al", "4i", 0, 0.3419, 0]], "relaxed_in": "r²SCAN", "starting_structure": "a guess, made by putting other elements into another crystal's structure, and relaxing or resizing it with learned potentials"}, "ground_state": {"method": "r²SCAN", "program": "our DFT code", "energy_above_hull_meV_per_atom": 2, "magnetic_order": "none"}, "notes_on_the_results": {"notes": ["By Löwdin's projections in our DFT code, Pt1's d orbitals hold 9.01 electrons, and dxy + dx²−y² − (dxz + dyz)/2 − dz² is −0.02, with z along the axis of Vzz; Pt2's d orbitals hold 9.04 electrons, and dxy + dx²−y² − (dxz + dyz)/2 − dz² is −0.05, with z along the axis of Vzz. These counts move charge from anions to cations, so they compare only between sites with like neighbours, and to about 0.03 electron. A positive imbalance makes Vzz more positive, but uneven p orbitals, which aren't counted, often outweigh it.", "The gradient at Pt1 and Pt2 is what is left of large parts that cancel.", "The gradient at Ni is less sure than the known error says. In our repeats of gradients over 0.3 × 10²¹ V/m² that passed our other checks, our DFT code's and VASP's sizes differed by over a quarter at 17 of 48 sites of Ni, against 4% of the sites of most other elements.", "At Ni and Al, a coarser mesh of k-points may change the gradient by up to a quarter, or by 0.04 × 10²¹ V/m² where it is small.", "We haven't compared a gradient at Pt1 and Pt2 with measurement, so the known error doesn't cover it."]}, "run_times": {"this_property": ["Our DFT code, r²SCAN single point with electric field gradients (6 atoms, 4,800 k-points): 1.7 min on 4 vCPUs (Intel Xeon).", "Our DFT code, r²SCAN single point with electric field gradients on a coarser k-mesh as a check (6 atoms, 2,304 k-points): 25 s on 4 vCPUs (Intel Xeon).", "Our DFT code, r²SCAN single point (6 atoms, 1,080 k-points): 28 s on 4 vCPUs (AMD EPYC).", "Together these used 10 vCPU-minutes."]}}